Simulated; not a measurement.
{"material": "amorphous SiO₂/largely crystalline HfO₂ with an oxide layer of 75% Ce and 25% Lu", "family": "dipole layers between amorphous silica and largely crystalline hafnia", "design": {"dopant": "Lu", "codopant": "Ce", "share": 75}, "added_cations_1e14_per_cm2": {"Ce": 5.44, "Lu": 1.81}, "method": "Learned potentials made this structure. NEP89 quenched the two films, and PET-MAD relaxed them, and then, with every mass set to 25 u, melted the middle of the stack at 5000 K, held it at 3200 K for 4.5 ps, cooled it to 1400 K in 9 ps and then to 100 K, and relaxed it. r²SCAN at 500 eV (PAW, Γ point, dipole correction) then relaxed it for up to 12 steps, towards 0.12 eV/Å. Atoms tagged 0 stayed where the potentials put them, and those tagged 2 moved as one body. The undoped stacks' and crystalline oxides' values were calculated beforehand in the DFT code, with the same PAW files. A threshold shift is the vacuum step of a blank, which is the same stack with a layer of HfO₂, less this stack's.", "check_against_measurements": "This method missed its check: for six elements, differences between mean shifts were 0.32 V off, where 0.25 was allowed and predicting no change gives 0.44. That supports a large change's direction, and not its size. The other quantities are unchecked. No measured shift was compared for Ce. No measured shift was compared for Lu.", "limits": "There is no silicon channel, gate metal or fixed charge, and the layer was put at the interface by hand. The potentials have no explicit long-range electrostatics. PET-MAD's energies favour large dipoles more than r²SCAN's do, so it probably exaggerates differences between layers. The slab's free faces can set its gap. The melt's height is fixed by an assumed volume for each oxide, which the added thickness mostly repeats.", "note": "This is one small glass. Its step scatters from glass to glass by 0.6 to 1.2 V, depending on the layer, so only the mean of many is a prediction. A state's shares are as the DFT code divides it among the atoms, and another division would give other shares.", "zero_of_the_shifts": "The blank only adds HfO₂ to HfO₂, which should shift nothing, yet its vacuum step lies 0.26 ± 0.05 V from that of the stack with no layer, for an unknown cause. So the zero of these shifts is unsure by about that much, and those from the blank were mostly more negative than the measured ones.", "threshold_shift_of_all_cells_V": {"mean": -0.427, "standard_error": 0.062, "cells": 127, "mean_from_the_stack_with_no_layer": -0.159}, "r2SCAN": {"vacuum_step_hafnia_less_silica_eV": -1.284, "slab_gap_eV": 1.387, "highest_filled_state_shares": {"O": 0.95, "Si": 0.0, "Hf": 0.05, "Ce": 0.0, "Lu": 0.0}, "lowest_empty_state_shares": {"O": 0.03, "Si": 0.0, "Hf": 0.0, "Ce": 0.97, "Lu": 0.0}, "threshold_shift_V": -0.236, "largest_force_left_eV_per_angstrom": 0.083, "dopants": {"Ce": {"effective_coordination_number": 4.23, "oxygen_bond_angstrom": 2.162, "share_of_its_oxygens_on_Si": 0.57, "share_of_its_oxygens_on_Hf": 0.3}, "Lu": {"effective_coordination_number": 5.02, "oxygen_bond_angstrom": 2.189, "share_of_its_oxygens_on_Si": 0.7, "share_of_its_oxygens_on_Hf": 0.4}}, "Si_O_Si_bridges": 39, "oxygens_on_one_Si": 18, "O_O_bonds": 0}, "structure_from_the_learned_potentials": {"cell_angstrom": [10.5, 10.5, 29.0], "elements": "O Si O Si O O O Si O O Si Si O O Si Si O Si O Si O O O O O O Si O O Si Si O Si O O O O O O O O O Si O Si Si Si Si O O O O O O O O Si Si O O O O Si Si O O Si O O O O Si O O Hf O Hf O O O O O O O Hf Hf O Hf O O O O O O O O O O O Hf O Hf O O O Hf Hf O Hf O Hf O O O O Hf O O O O O Hf Hf Hf O Hf O Hf O O O O O Hf Hf O Hf Hf Hf O Hf O Hf O Ce O O Ce O O O O Ce O O O O O O Lu Ce O O Ce O Lu Ce", "tags": "10011010111001110001011000111001110010000001100101111000100010110011111012112111111111122212211122222221211122212221212122211111222121122221112211111111111111111111111", "positions_angstrom": [[0.898, 3.493, 16.146], [8.084, 5.656, 6.428], [2.458, 1.23, 7.624], [1.87, 2.507, 13.617], [4.302, 6.211, 9.742], [4.621, 7.228, 5.333], [2.265, 2.954, 9.747], [8.967, 0.831, 7.013], [3.825, 7.045, 12.101], [5.64, 8.343, 10.348], [1.409, 2.032, 10.818], [7.81, 8.662, 6.63], [7.625, 8.585, 8.263], [8.243, 6.996, 10.257], [2.267, 7.646, 12.122], [6.607, 9.232, 9.385], [8.011, 5.58, 8.057], [2.859, 3.557, 5.595], [8.404, 7.239, 6.101], [7.757, 6.885, 11.789], [5.014, 1.647, 7.071], [8.955, 3.411, 13.764], [7.521, 1.686, 14.903], [6.356, 9.006, 5.998], [0.539, 3.223, 7.793], [4.599, 8.04, 7.797], [5.754, 2.362, 11.06], [9.299, 4.679, 10.292], [4.911, 1.542, 16.128], [5.016, 5.669, 5.747], [3.93, 6.607, 8.223], [7.877, 8.427, 12.304], [1.218, 7.392, 9.076], [1.448, 7.068, 13.386], [9.648, 1.973, 6.064], [4.716, 5.544, 7.325], [1.311, 0.632, 10.062], [10.43, 6.488, 8.781], [6.643, 5.344, 5.663], [5.637, 10.237, 8.586], [2.336, 6.854, 7.981], [2.965, 3.714, 7.207], [6.07, 1.26, 8.218], [4.984, 0.986, 11.397], [4.997, 7.005, 10.953], [10.417, 3.417, 6.274], [4.815, 8.59, 6.267], [3.702, 0.507, 16.453], [9.85, 0.458, 8.307], [7.424, 10.179, 10.408], [9.843, 9.641, 10.784], [6.398, 3.813, 14.265], [1.665, 7.227, 10.659], [3.967, 4.629, 5.0], [7.546, 1.38, 7.571], [0.984, 8.976, 8.872], [8.457, 9.832, 11.611], [3.644, 0.997, 6.482], [3.87, 9.921, 6.052], [9.304, 4.615, 6.043], [4.852, 3.638, 11.506], [1.226, 3.705, 5.292], [9.006, 5.872, 9.316], [7.492, 2.714, 13.596], [8.76, 9.914, 6.225], [3.258, 1.998, 5.236], [0.157, 10.199, 9.486], [8.549, 5.93, 12.794], [6.069, 2.302, 9.473], [8.426, 9.946, 16.706], [2.298, 1.773, 12.168], [2.073, 2.758, 8.159], [6.937, 2.437, 18.224], [3.261, 8.979, 22.178], [1.444, 3.286, 18.056], [8.265, 10.451, 19.628], [1.509, 7.865, 22.463], [0.065, 4.403, 19.111], [1.534, 8.091, 16.331], [3.43, 2.601, 14.125], [2.075, 5.2, 17.57], [1.289, 7.405, 20.184], [3.546, 7.213, 18.218], [1.502, 4.094, 13.351], [3.427, 1.297, 19.635], [10.141, 0.951, 19.789], [3.329, 3.346, 18.807], [10.26, 10.452, 23.566], [8.508, 4.049, 23.992], [5.007, 4.049, 24.0], [5.64, 9.83, 13.871], [8.511, 1.244, 23.941], [1.512, 9.303, 23.99], [5.332, 4.552, 16.755], [5.186, 7.908, 20.416], [6.776, 8.005, 18.336], [10.259, 8.979, 22.177], [8.508, 9.301, 23.992], [5.009, 6.492, 23.942], [3.261, 5.199, 23.568], [10.256, 1.202, 21.982], [3.261, 10.448, 23.569], [1.506, 6.493, 23.935], [7.117, 7.481, 15.173], [1.505, 1.245, 23.939], [8.681, 8.903, 18.346], [6.699, 6.645, 19.926], [5.425, 5.249, 19.537], [6.76, 10.45, 23.568], [3.262, 3.729, 22.177], [8.508, 2.614, 22.466], [8.576, 2.438, 20.295], [6.755, 3.73, 22.179], [3.261, 1.202, 21.986], [5.01, 9.3, 23.996], [6.706, 1.307, 19.89], [6.754, 6.453, 21.986], [10.053, 2.058, 18.012], [6.757, 8.981, 22.176], [0.157, 9.806, 18.823], [10.259, 6.452, 21.982], [8.508, 7.865, 22.466], [6.758, 5.198, 23.57], [10.115, 6.296, 19.852], [5.026, 2.338, 20.424], [8.671, 3.61, 18.558], [2.732, 1.226, 17.579], [1.65, 8.318, 18.427], [1.512, 4.051, 23.992], [3.261, 6.452, 21.985], [5.013, 1.243, 23.945], [2.914, 9.678, 19.261], [8.511, 6.49, 23.936], [6.277, 2.89, 16.329], [4.075, 5.149, 18.162], [10.26, 3.727, 22.177], [5.009, 7.862, 22.467], [1.511, 2.614, 22.465], [10.26, 5.199, 23.565], [8.505, 0.264, 12.894], [4.772, 8.778, 18.616], [8.59, 7.684, 20.342], [5.008, 2.612, 22.469], [6.758, 1.204, 21.985], [4.045, 0.236, 13.085], [0.755, 1.536, 14.297], [2.4, 9.227, 12.487], [4.232, 4.569, 13.303], [3.578, 5.632, 14.853], [8.285, 3.823, 16.556], [9.686, 8.809, 14.499], [2.883, 0.078, 15.097], [7.946, 5.707, 15.035], [4.42, 9.633, 16.868], [5.24, 0.178, 19.244], [0.043, 2.593, 11.341], [10.08, 7.376, 18.156], [1.454, 1.943, 20.041], [7.072, 2.445, 12.067], [9.755, 2.317, 15.588], [7.622, 9.604, 14.689], [8.223, 5.338, 19.374], [9.964, 5.815, 15.269], [1.497, 5.728, 15.478], [6.196, 6.31, 11.81], [10.086, 4.407, 12.186], [1.071, 9.254, 14.568]]}, "structure_after_r2SCAN": {"cell_angstrom": [10.5, 10.5, 29.0], "elements": "O Si O Si O O O Si O O Si Si O O Si Si O Si O Si O O O O O O Si O O Si Si O Si O O O O O O O O O Si O Si Si Si Si O O O O O O O O Si Si O O O O Si Si O O Si O O O O Si O O Hf O Hf O O O O O O O Hf Hf O Hf O O O O O O O O O O O Hf O Hf O O O Hf Hf O Hf O Hf O O O O Hf O O O O O Hf Hf Hf O Hf O Hf O O O O O Hf Hf O Hf Hf Hf O Hf O Hf O Ce O O Ce O O O O Ce O O O O O O Lu Ce O O Ce O Lu Ce", "tags": "10011010111001110001011000111001110010000001100101111000100010110011111012112111111111122212211122222221211122212221212122211111222121122221112211111111111111111111111", "positions_angstrom": [[0.981, 3.389, 16.087], [8.084, 5.656, 6.428], [2.458, 1.23, 7.624], [1.973, 2.451, 13.596], [4.326, 6.188, 9.732], [4.621, 7.228, 5.333], [2.28, 2.962, 9.745], [8.967, 0.831, 7.013], [3.868, 6.997, 12.09], [5.652, 8.319, 10.346], [1.462, 2.005, 10.806], [7.81, 8.662, 6.63], [7.625, 8.585, 8.263], [8.272, 6.953, 10.266], [2.311, 7.582, 12.091], [6.605, 9.225, 9.378], [8.011, 5.58, 8.057], [2.859, 3.557, 5.595], [8.404, 7.239, 6.101], [7.799, 6.848, 11.796], [5.014, 1.647, 7.071], [9.059, 3.287, 13.718], [7.617, 1.566, 14.87], [6.356, 9.006, 5.998], [0.539, 3.223, 7.793], [4.599, 8.04, 7.797], [5.804, 2.355, 11.031], [9.346, 4.641, 10.272], [5.04, 1.41, 16.082], [5.016, 5.669, 5.747], [3.93, 6.607, 8.223], [7.94, 8.394, 12.299], [1.218, 7.392, 9.066], [1.496, 6.986, 13.35], [9.648, 1.973, 6.064], [4.716, 5.544, 7.325], [1.352, 0.616, 10.041], [10.43, 6.488, 8.781], [6.643, 5.344, 5.663], [5.637, 10.237, 8.586], [2.336, 6.854, 7.981], [2.965, 3.714, 7.207], [6.07, 1.26, 8.218], [5.033, 0.979, 11.348], [5.037, 6.964, 10.941], [10.417, 3.417, 6.274], [4.815, 8.59, 6.267], [3.863, 0.33, 16.375], [9.85, 0.458, 8.307], [7.427, 10.158, 10.409], [9.863, 9.656, 10.784], [6.512, 3.669, 14.212], [1.686, 7.188, 10.639], [3.967, 4.629, 5.0], [7.546, 1.38, 7.571], [0.984, 8.976, 8.872], [8.472, 9.817, 11.596], [3.644, 0.997, 6.482], [3.87, 9.921, 6.052], [9.304, 4.615, 6.043], [4.909, 3.633, 11.502], [1.226, 3.705, 5.292], [9.024, 5.842, 9.31], [7.609, 2.57, 13.533], [8.76, 9.914, 6.225], [3.258, 1.998, 5.236], [0.169, 10.207, 9.478], [8.582, 5.867, 12.788], [6.085, 2.328, 9.445], [8.585, 9.789, 16.667], [2.392, 1.756, 12.13], [2.073, 2.758, 8.159], [7.128, 2.268, 18.148], [3.479, 8.748, 22.078], [1.648, 3.1, 17.967], [8.488, 10.249, 19.563], [1.727, 7.633, 22.364], [0.266, 4.199, 19.039], [1.678, 7.926, 16.27], [3.529, 2.538, 14.116], [2.254, 5.019, 17.504], [1.51, 7.194, 20.1], [3.744, 7.041, 18.112], [1.574, 4.03, 13.363], [3.638, 1.087, 19.546], [10.355, 0.765, 19.701], [3.57, 3.137, 18.632], [10.478, 10.22, 23.467], [8.726, 3.818, 23.893], [5.225, 3.817, 23.9], [5.722, 9.791, 13.772], [8.729, 1.012, 23.842], [1.729, 9.072, 23.89], [5.566, 4.458, 16.629], [5.406, 7.724, 20.302], [7.004, 7.799, 18.226], [10.476, 8.748, 22.077], [8.726, 9.07, 23.893], [5.226, 6.26, 23.843], [3.478, 4.968, 23.469], [10.474, 0.97, 21.882], [3.479, 10.217, 23.469], [1.724, 6.262, 23.836], [7.172, 7.361, 15.059], [1.723, 1.013, 23.839], [8.906, 8.718, 18.287], [6.908, 6.447, 19.829], [5.617, 5.069, 19.419], [6.977, 10.218, 23.469], [3.48, 3.498, 22.078], [8.725, 2.382, 22.367], [8.783, 2.238, 20.2], [6.973, 3.499, 22.079], [3.479, 0.971, 21.887], [5.228, 9.069, 23.896], [6.911, 1.1, 19.795], [6.972, 6.222, 21.887], [10.248, 1.864, 17.917], [6.974, 8.749, 22.077], [0.376, 9.624, 18.737], [10.477, 6.22, 21.882], [8.726, 7.633, 22.366], [6.976, 4.967, 23.471], [10.328, 6.093, 19.763], [5.235, 2.118, 20.323], [8.875, 3.419, 18.485], [2.864, 1.007, 17.493], [1.877, 8.134, 18.378], [1.73, 3.82, 23.892], [3.478, 6.221, 21.885], [5.23, 1.012, 23.845], [3.147, 9.492, 19.187], [8.728, 6.259, 23.837], [6.435, 2.729, 16.293], [4.276, 4.983, 18.047], [10.478, 3.496, 22.078], [5.227, 7.631, 22.368], [1.729, 2.382, 22.365], [10.478, 4.968, 23.466], [8.48, 0.267, 12.872], [5.01, 8.587, 18.497], [8.803, 7.482, 20.242], [5.226, 2.381, 22.369], [6.976, 0.973, 21.885], [4.111, 0.187, 13.008], [0.903, 1.425, 14.26], [2.447, 9.165, 12.449], [4.378, 4.494, 13.346], [3.652, 5.555, 14.841], [8.451, 3.675, 16.488], [9.782, 8.879, 14.395], [3.025, -0.056, 15.019], [7.991, 5.576, 15.031], [4.595, 9.45, 16.748], [5.471, -0.009, 19.08], [0.101, 2.545, 11.362], [10.306, 7.181, 18.077], [1.669, 1.764, 19.947], [7.138, 2.402, 12.002], [9.872, 2.141, 15.544], [7.674, 9.521, 14.662], [8.43, 5.149, 19.268], [10.001, 5.792, 15.249], [1.548, 5.603, 15.475], [6.236, 6.282, 11.813], [10.152, 4.377, 12.166], [1.199, 9.131, 14.545]]}, "run_times": ["melt and quench of 2 cells with the learned potential PET-MAD, 64 runs (167 atoms): 2,022 to 11,481 s each on 4 vCPUs (AMD EPYC, Intel Xeon).", "r²SCAN relaxation, 128 runs (167 atoms): 419 to 11,751 s each on 16 vCPUs (AMD EPYC, Intel Xeon).", "HSE06 single point, 4 runs (167 atoms): 603 to 1,278 s each on 16 vCPUs (AMD EPYC, Intel Xeon)."]}